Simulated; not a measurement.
{"film": "amorphous In–Ga–Zn oxide (In:Ga:Zn = 4:2:3)", "defect": "a proton", "series": "Protons in whole cells of amorphous In–Ga–Zn oxides, from film to film", "method": "Plane-wave PAW DFT in our DFT code, at the one k-point (¼, ¼, ¼) and at the film's own fixed lattice. r²SCAN found the structures, with the middle of a smooth cutoff at 330 eV in the searches and then at 540 eV. HSE06, DD-PBE0 and HISS are single points at those structures, at 510 eV. DD-PBE0 has 1/ε∞ = 0.267 of exact exchange, by the film's calculated ε∞, and HISS is a double range-separated hybrid. An even number of electrons was relaxed without spin, and then tested for a lower magnetic state in r²SCAN, but not in the hybrids. \"HSE06, relaxed\" has each structure converged again in HSE06. The search alone was at the k-point (½, ½, ½). A site is named by the metals about its O in the perfect film. The proton was relaxed from three starts on every O, and from more on the lower ones, with no anneal of the film. The hydride was relaxed in holes throughout the cell, and again about the lowest. A minimum or a hop wasn't kept if its atoms that move over 0.5 Å are 20 or more, and form a chain across the cell, and so join their own images. A glass can relax for good when it's disturbed. So at low or limiting minima the defect was undone and the film relaxed, and any gain of over 0.05 eV was added back there, and at each minimum that is nearer to that film than to the first. That test can miss a gain, so a low site may still owe some of its depth to one. It can also find a gain that a form hadn't taken, which puts that form too high. At −1, H was also searched throughout the cell as a hydroxyl beside two electrons that metals trap, mostly by drawing two metals together as the O between them made way. That search was at (¼, ¼, ¼), and passed over any form whose undoing left the glass itself lower. Each such form has its own correction for images. It had no hops, so how fast it arises is unknown. The table's energies are r²SCAN single points at 540 eV on the search's structures. An O's lowest minimum may also be one that the search for hops came upon, and the low sites were searched hardest. The cell's lowest were relaxed again at 540 eV. A linear fit of ours, of the hybrids' energies to interatomic distances, then picked any further minima of charge +1 that a hybrid might put under the lowest, and up to three of those were converged too. One was passed over if it lay in another relaxed film, or if its own or a neighbour's undoing showed a gain in r²SCAN, or by that fit one of over half its depth in a hybrid. No value is the fit's. A formation energy has the Fermi level at the same method's conduction edge, with the atoms at rest, counts O from ½O₂ and H from ½H₂, and has Kumagai and Oba's correction for a charge's images, as the mean over the cell's converged structures at that charge. The level is the Fermi level at which the lowest forms that were found at the two charges tie, wherever they lie in the cell. It's counted from that edge, so one in the gap is negative. Lengths, charges and harmonic wavenumbers are r²SCAN's. In, Ga and Zn count as bonded to O within 2.65, 2.35 and 2.5 Å, and to H within 2.45, 2.2 and 2.25. A bond to O is broken or made if it passes that by 0.15 Å on both sides.", "film's_making": "The film is modelled by 6 cubic, periodic and stoichiometric cells of 168 atoms, with no surface and no hydrogen of their own. A learned potential cooled each from a melt, at 10 K/ps from 1,900 to 700 K, at no pressure. 2 more of this film's cells were dropped for beginning to crystallise. r²SCAN relaxed the cells to zero pressure, though a cube keeps a shear stress of about 1 GPa, and aged them: it put a vacancy (neutral, and +2) or a proton at each O, or a hydride beside each metal atom, relaxed, undid that and relaxed again, and kept any form that was over 0.04 eV lower with no O–O or metal–metal bond. A wider search can still find lower ones. A sputtered or ALD film isn't made so, and its structure may differ.", "known_errors": "In six cells of different compositions, r²SCAN's search for the proton went on with more starts at every O and about 70% more hops, which lowered the lowest site in one, by 0.06 eV. An anneal by a learned potential, of 32 ps at up to 900 K, then led to a deeper site in two, by 0.12 and 0.18 eV (9 and 15% of the long-range barrier), or in all six, by up to 0.5, if changes that span the cell count. None of those cells was of lowered density. Some of a site's depth in a hybrid may be a gain of the film's that r²SCAN lacks. The remaining tests were of defects at single sites in such films. Forms in five compositions were relaxed again in cells eight times as large, in r²SCAN at the lower cutoff and with no new search. Some bare vacancies then gave their electrons to the band, and fell by 0.4 to 1.5 eV (30% of r²SCAN's gap or more), so the small cell can hold forms that a film wouldn't. They were all three neutral ones whose filled level lay within 0.3 eV of the conduction edge, three of 13 from there to 0.7, and seven of nine at +1 within 0.6, but none of 13 deeper forms. With electrons kept at the defect, 39 levels moved by 0.05 eV (root mean square; 4% of that gap), and 81 formation energies by 0.06, but 20 others, in which more than five atoms move over 0.5 Å, by 0.18 (15%). At the same structures, 16 r²SCAN levels differed in VASP by 0.04 eV, and 40 formation energies by 0.07 (root mean squares; 3 and 5% of the gap). From each method's conduction edge, 29 levels lay on average 0.57 eV higher in r²SCAN than in the RPA with G₀W₀'s edge, and 0.40 higher in HSE06 (19 and 14% of G₀W₀'s gap). DD-PBE0's and HISS's differed from the RPA's by 2 and 5% of it (root mean squares), though their gaps are 17% wider. Those tests were made before the hydroxyl was searched at −1. With about twice the starts its energy stayed within 0.05 eV at 17 of 24 sites, fell at six, by up to 0.3 eV (about 25% of r²SCAN's gap), and rose at one, by 0.4. A site then also starts from the whole cell's other minima, which lowered about one in eight, by a median of 0.3 eV and up to 1.2. Others may be missed by as much. In cells eight times as large, 20 forms with two electrons trapped beside one H were relaxed again too. Five of the nine whose filled level lay over r²SCAN's conduction edge or within 0.3 eV of it gave them to the band, but none of 11 deeper ones. With their electrons kept, their levels moved by 0.05 eV (root mean square; 3% of r²SCAN's gap). With the hydroxyl, 13 r²SCAN levels differed in VASP by 0.02 eV (2% of the gap), and 11 lay on average 0.57 eV over the RPA's, HSE06's 0.36 over, DD-PBE0's 0.04 under and HISS's 0.06 over (19, 12, 1 and 2% of G₀W₀'s gap). The correction for images puts its whole charge at the H, which by a model of two point charges lowers its level by about 0.02 eV.", "lab_check": "We found no measured thermodynamic level or formation energy of this defect in an amorphous film, so those and their trends with composition are unchecked. r²SCAN and HSE06 make H a shallow donor in crystalline ZnO, In₂O₃ and β-Ga₂O₃, as H or muonium is observed to be, while DD-PBE0 and HISS put its (+1/−1) level 0.3 eV under β-Ga₂O₃'s conduction edge. In dense amorphous InGaZnO₄ each method makes the lowest H⁺ stabler than the lowest H⁻ up to the conduction edge, in all eight cells, and in HSE06 no neutral atom was stable at any of 58 sites, as measured carriers and muons imply. A hydroxyl beside two trapped electrons, which was searched after that check, is stabler than the cell's lowest H⁺ at the edge in one of them in DD-PBE0 and HISS, and in none in r²SCAN or HSE06. With no bar set, H⁻'s filled level there (at the 50 or so sites where it stood out from the valence band) was on average 27% shallower in HSE06 than a measured state that grows with H but may be OH's, and 3 to 6% deeper in HISS and DD-PBE0. Five of hydrogen's harmonic wavenumbers in crystalline ZnO and In₂O₃ were 5.3% from measured ones in r²SCAN (root mean square, with the stretches' anharmonicity taken out), which just misses our bar of 5%. HSE06's gap of amorphous InGaZnO₄ is 21% under measured ones, and DD-PBE0's and HISS's are 8 to 9% over.", "cell": {"name": "cell 6", "atoms": "In32 Ga16 Zn24 O96", "side_Å": 13.03, "film's_density_g/cm³": 6.04, "defects_per_cm³": "5e+20"}, "table_in_r²SCAN": {"columns": "the O and its metals; and at its lowest minimum, H's distances to that O and to the next in Å, the furthest move of an atom of the film in Å, and the energy. Energies are in eV, over the table's lowest.", "rows": ["72 InGa2 0.989 1.80 0.6 1.14", "73 In3Zn 0.975 2.20 1.4 0.48", "74 In2Zn2 0.971 2.28 0.9 1.42", "75 In2Zn2 0.976 2.10 0.4 1.30", "76 In2GaZn 1.007 1.73 0.7 1.46", "77 In3Zn 0.991 1.79 1.1 0.75", "78 InGa2 0.977 1.95 0.9 0.80", "79 InGaZn 0.982 1.88 1.5 0.37", "80 In2Ga 0.992 1.72 0.7 0.82", "81 InZn3 1.014 1.59 1.1 0.88", "82 GaZn3 1.022 1.59 0.7 0.70", "83 InZn3 0.981 2.00 1.7 0.88", "84 GaZn2 0.989 1.71 1.2 0.12", "85 In3Zn 0.992 1.80 1.1 1.52", "86 InGaZn 0.983 2.00 0.2 0.38", "87 In2Ga 0.991 1.89 0.5 0.34", "88 InZn3 0.973 2.38 1.0 0.59", "89 In2GaZn 0.970 2.31 0.9 1.17", "90 In3 0.967 2.94 0.2 0.83", "91 InGaZn2 0.976 2.10 0.7 1.39", "92 InGa3 0.985 1.74 0.4 1.39", "93 In3Ga 1.045 1.47 0.4 0.50", "94 In2Zn2 0.978 2.02 1.4 0.63", "95 InGaZn 0.974 1.96 1.1 0.50", "96 In2Zn 0.971 2.75 1.0 0.99", "97 InGaZn 0.987 1.99 0.5 0.77", "98 In3Zn 0.970 2.15 1.0 0.97", "99 In2Zn2 0.988 1.92 0.9 1.04", "100 InGaZn 0.998 1.81 0.5 0.85", "101 In2GaZn 1.006 1.66 0.9 0.83", "102 In2Zn2 0.991 1.85 0.8 1.00", "103 In3 0.992 1.80 0.5 1.10", "104 InGaZn 0.974 2.42 1.5 0.92", "105 In2GaZn 1.009 1.59 0.8 1.34", "106 In3 0.995 1.69 0.7 0.52", "107 In3 0.984 2.08 0.3 0.23", "108 In2Ga 0.993 1.78 0.5 0.73", "109 In3Zn 0.966 2.31 0.5 1.11", "110 In2Zn 0.983 2.07 0.5 0.53", "111 InZn3 0.979 2.09 1.3 0.59", "112 In4 0.979 1.85 0.4 0.81", "113 InZn3 0.975 2.09 0.9 0.65", "114 In2GaZn 0.987 1.74 1.5 0.81", "115 In2Ga 0.992 1.95 0.6 1.18", "116 In3Zn 1.061 1.43 0.9 1.02", "117 InGa2 0.975 2.16 1.2 0.71", "118 In2GaZn 1.000 1.74 1.1 1.01", "119 InZn3 0.983 1.76 0.9 0.47", "120 In2Zn2 0.987 1.79 1.0 0.99", "121 Ga2Zn 0.995 1.77 0.7 0.33", "122 In2GaZn 1.059 1.43 0.8 0.56", "123 In2Zn2 0.987 1.70 1.1 0.40", "124 In2Zn2 0.982 2.03 0.4 1.34", "125 InGa2Zn 1.018 1.60 0.8 1.46", "126 In2Zn 1.015 1.60 0.5 0.33", "127 In2GaZn 0.994 1.71 0.7 0.87", "128 In2GaZn 0.987 1.77 0.9 0.91", "129 In2Ga 0.976 1.91 0.4 0.30", "130 In2Zn 0.998 1.62 0.5 0.00", "131 InGaZn 0.971 2.19 0.6 0.22", "132 In2GaZn2 0.969 2.35 0.6 1.06", "133 InGaZn2 0.975 2.06 0.5 1.19", "134 Ga2Zn 0.978 1.91 0.7 0.55", "135 In3 0.980 2.00 0.4 0.45", "136 InGaZn 0.991 1.71 0.4 1.37", "137 In3 1.021 1.71 0.6 0.81", "138 InZn3 0.973 2.25 0.5 1.14", "139 In2Ga 0.966 2.61 0.5 0.64", "140 In3Zn 1.001 1.64 0.7 0.93", "141 In2Zn 0.982 1.97 0.6 0.48", "142 GaZn2 0.969 2.16 0.5 0.27", "143 In2GaZn 1.042 1.49 0.5 1.49", "144 InGaZn2 0.987 1.72 1.1 0.69", "145 InGaZn 0.980 1.97 1.1 0.56", "146 InGaZn 1.026 1.67 0.5 0.94", "147 In2Ga 0.974 2.23 0.6 1.06", "148 In2GaZn 0.971 2.45 0.5 1.21", "149 In4 0.977 2.14 0.4 1.15", "150 InGaZn 0.991 1.70 0.9 0.77", "151 Ga3Zn 1.012 1.62 0.5 1.32", "152 InGaZn2 0.980 1.95 1.4 0.96", "153 In2Ga 0.996 1.93 0.7 1.25", "154 InGa2Zn 0.991 1.79 0.4 1.11", "155 In2Zn 0.966 2.30 0.4 0.82", "156 InGaZn 0.998 1.81 0.8 0.58", "157 In2Zn 0.977 2.17 0.2 0.66", "158 InGaZn2 1.004 1.64 0.5 0.26", "159 In4 0.997 1.65 0.2 0.81", "160 InGaZn 0.967 2.60 0.4 0.53", "161 In2Ga 0.971 2.14 0.4 0.42", "162 In2Zn2 1.037 1.55 0.5 0.68", "163 In2Ga 0.967 2.18 0.5 0.99", "164 InGaZn 1.003 1.74 0.7 0.96", "165 In2Ga 0.989 1.88 0.8 0.79", "166 InGa2 0.977 1.82 0.9 0.78", "167 In2Ga2 0.982 1.88 0.7 0.72"], "mean_eV": 0.82, "standard_deviation_eV": 0.35, "mean_by_metals_eV": {"In2Zn": "0.55 at 7 sites", "In3": "0.65 at 6 sites", "InGaZn": "0.70 at 14 sites", "InZn3": "0.74 at 7 sites", "In2Ga": "0.77 at 11 sites", "InGa2": "0.86 at 4 sites", "InGaZn2": "0.90 at 5 sites", "In4": "0.92 at 3 sites", "In3Zn": "0.97 at 7 sites", "In2Zn2": "0.98 at 9 sites", "In2GaZn": "1.06 at 11 sites"}}, "cell's_gap_eV": {"r²SCAN": 1.01, "HSE06": 2.14, "DD-PBE0": 3.0, "HISS": 3.04, "HSE06, relaxed": 2.21}, "lowest_at_charge_+1": [{"site": "O 130 (In2Zn)", "its_metals_in_the_perfect_film_(and_how_many_O_each_has)": "Zn at 1.92 Å (4 O), In at 2.06 Å (5 O), In at 2.12 Å (5 O)", "hydrogen_is": "a hydroxyl", "hydrogen": [{"nearest_O_Å": 0.998, "next_O_Å": 1.63, "between_those_O_Å": 2.6, "nearest_O's_metals": "Zn at 2.04 Å (5 O), In at 2.24 Å (5 O), In at 2.25 Å (6 O)", "Bader_charge_e": 0.62}], "H's_wavenumbers_cm⁻¹": [3052, 1188, 1024], "film's_change": {"furthest_move": "Zn by 0.50 Å", "bonds_made": "1 Ga–O and 1 Zn–O"}, "atoms_within_3.5_Å_xyz": "H 0.00 0.00 0.00; O -0.49 -0.49 -0.72; O 0.84 1.11 0.84; Zn -2.36 -0.59 0.09; Ga 1.93 1.43 -0.70; O 2.41 -0.40 -0.54; In -1.20 1.25 -1.95; In 1.17 -1.31 -2.00; In 2.16 -0.40 1.67; O 0.94 1.36 -2.26; O -1.94 1.38 1.49; Ga -0.29 2.18 1.89; O 0.91 -1.96 1.99; O -3.00 0.33 -1.51; O -2.58 -1.47 1.76", "formation_energy_eV": {"r²SCAN": -1.36, "HSE06": -1.12, "DD-PBE0": -0.76, "HISS": -0.74, "HSE06, relaxed": -1.05}}, {"site": "O 130 (In2Zn)", "its_metals_in_the_perfect_film_(and_how_many_O_each_has)": "Zn at 1.92 Å (4 O), In at 2.06 Å (5 O), In at 2.12 Å (5 O)", "hydrogen_is": "a hydroxyl", "hydrogen": [{"nearest_O_Å": 0.994, "next_O_Å": 1.66, "between_those_O_Å": 2.62, "nearest_O's_metals": "Zn at 2.05 Å (5 O), In at 2.24 Å (5 O), In at 2.29 Å (6 O)", "Bader_charge_e": 0.61}], "H's_wavenumbers_cm⁻¹": [3140, 1162, 988], "film's_change": {"furthest_move": "Zn by 0.48 Å", "bonds_broken": "1 In–O", "bonds_made": "2 In–O and 1 Zn–O"}, "atoms_within_3.5_Å_xyz": "H 0.00 0.00 0.00; O -0.49 -0.47 -0.72; O 0.81 1.16 0.85; Zn -2.35 -0.55 0.14; O 2.41 -0.33 -0.52; Ga 1.92 1.50 -0.66; In -1.22 1.28 -1.91; In 1.21 -1.07 -2.13; In 2.13 -0.36 1.69; O 0.95 1.33 -2.25; O -1.96 1.40 1.51; O 0.88 -1.92 2.01; Ga -0.31 2.23 1.91; O -3.01 0.36 -1.45; O -2.60 -1.47 1.80", "formation_energy_eV": {"r²SCAN": -1.34, "HSE06": -1.11, "DD-PBE0": -0.75, "HISS": -0.7, "HSE06, relaxed": -1.05}}, {"site": "O 130 (In2Zn)", "its_metals_in_the_perfect_film_(and_how_many_O_each_has)": "Zn at 1.92 Å (4 O), In at 2.06 Å (5 O), In at 2.12 Å (5 O)", "hydrogen_is": "a hydroxyl", "hydrogen": [{"nearest_O_Å": 1.005, "next_O_Å": 1.58, "between_those_O_Å": 2.56, "nearest_O's_metals": "Zn at 2.03 Å (5 O), In at 2.19 Å (5 O), In at 2.26 Å (5 O)", "Bader_charge_e": 0.62}], "H's_wavenumbers_cm⁻¹": [2907, 1231, 1072], "film's_change": {"furthest_move": "Zn by 0.47 Å", "bonds_made": "2 Zn–O"}, "atoms_within_3.5_Å_xyz": "H 0.00 0.00 0.00; O -0.50 -0.51 -0.71; O 0.85 1.06 0.80; Zn -2.35 -0.62 0.09; Ga 1.92 1.36 -0.76; O 2.40 -0.48 -0.58; In -1.20 1.22 -1.98; In 1.06 -1.59 -1.80; O -1.93 1.32 1.43; In 2.17 -0.46 1.63; Ga -0.28 2.14 1.84; O 0.91 1.43 -2.29; O 0.91 -2.02 1.94; O -2.99 0.27 -1.53; O -2.56 -1.53 1.76", "formation_energy_eV": {"r²SCAN": -1.29, "HSE06": -1.1, "DD-PBE0": -0.73, "HISS": -0.75, "HSE06, relaxed": -1.03}}], "lowest_H⁻_at_charge_−1,_from_148_starts": [{"hydrogen_is": "H on metal", "hydrogen": [{"nearest_O_Å": 2.342, "its_metals": "Zn at 1.70 Å (4 O), In at 1.88 Å (5 O)", "Bader_charge_e": -0.42}], "H's_wavenumbers_cm⁻¹": [1347, 1132, 718], "film's_change": {"furthest_move": "Zn by 0.64 Å", "move_over_0.5_Å": "1 Zn and 2 O", "bonds_broken": "1 Ga–O", "bonds_made": "1 Ga–O and 1 Zn–O"}, "atoms_within_3.5_Å_xyz": "H 0.00 0.00 0.00; Zn -1.40 -0.75 -0.63; In 0.75 -1.11 1.33; O -1.05 1.87 0.94; O -0.38 -1.52 -2.15; O 2.37 -1.26 0.00; O -0.74 -2.55 0.61; O -0.17 0.14 2.88; O -2.78 -0.77 0.89; O 2.36 0.88 1.74; In 0.63 2.09 2.24; Zn 1.39 -0.95 -2.82; In -2.27 0.73 2.30; In 3.34 0.58 -0.19; O -2.82 -0.23 -1.96", "formation_energy_eV": {"r²SCAN": 0.92, "HSE06": 0.71, "DD-PBE0": 0.33, "HISS": 0.25, "HSE06, relaxed": 0.68}}, {"hydrogen_is": "H on metal", "hydrogen": [{"nearest_O_Å": 2.53, "its_metals": "Zn at 1.76 Å (4 O), In at 2.11 Å (4 O), In at 2.38 Å (5 O)", "Bader_charge_e": -0.48}], "H's_wavenumbers_cm⁻¹": [1127, 933, 690], "film's_change": {"furthest_move": "Zn by 0.50 Å", "bonds_broken": "1 Zn–O", "bonds_made": "1 Zn–O"}, "atoms_within_3.5_Å_xyz": "H 0.00 0.00 0.00; Zn 0.67 -1.61 0.20; In 1.06 1.35 1.23; In 0.54 0.88 -2.14; O 0.87 -1.20 -2.05; O 1.67 -0.51 1.86; O 1.06 2.32 -0.63; O -0.61 -2.95 -0.43; O -0.53 1.91 2.42; O -1.21 2.25 -2.03; O -3.30 -0.05 -0.35; O -0.90 -0.75 3.13", "formation_energy_eV": {"r²SCAN": 0.94, "HSE06": 0.79, "DD-PBE0": 0.41, "HISS": 0.42, "HSE06, relaxed": 0.74}}], "level_(+1/−1)_with_H⁻_alone_at_−1,_from_the_conduction_edge_eV": {"r²SCAN": 1.14, "HSE06": 0.92, "DD-PBE0": 0.54, "HISS": 0.5, "HSE06, relaxed": 0.87}, "methods_agree_on_its_sign": true, "lowest_hydroxyls_beside_two_trapped_electrons_at_charge_−1,_from_400_starts": [{"hydrogen_is": "a hydroxyl", "hydrogen": [{"nearest_O_Å": 0.973, "next_O_Å": 2.19, "between_those_O_Å": 3.12, "nearest_O's_metals": "In at 2.15 Å (5 O), In at 2.26 Å (6 O)", "Bader_charge_e": 0.59}], "trapped_electrons": {"of_the_highest_filled_level": "In with 3 O has 21% (and gains 0.69 e), In with 4 O has 14% (and gains 0.42 e)", "closest_of_those_metals": "In–In at 2.78 Å, against 3.72 in the perfect film"}, "H's_wavenumbers_cm⁻¹": [3614, 914, 729], "film's_change": {"furthest_move": "O by 1.67 Å", "move_over_0.5_Å": "4 O, 3 In and 1 Zn", "bonds_broken": "3 In–O and 1 Zn–O", "bonds_made": "2 In–O and 1 Zn–O"}, "atoms_within_3.5_Å_xyz": "H 0.00 0.00 0.00; O 0.81 0.53 0.06; O -1.57 -1.28 -0.82; O -1.66 1.92 -0.46; In -0.03 2.50 0.79; In 1.78 0.66 -1.85; O -0.61 1.23 2.38; In -2.94 0.23 -0.41; Ga -0.80 -2.07 -2.24; O 0.95 -1.82 -2.64; O 3.24 -0.48 -0.78; In 1.29 0.71 3.04; In 2.92 -1.45 1.04; O 0.46 2.20 -2.61; O 1.51 -1.46 2.76; Ga -1.33 2.34 -2.22", "formation_energy_eV": {"r²SCAN": 0.48, "HSE06": 0.27, "DD-PBE0": -0.1, "HISS": -0.01, "HSE06, relaxed": 0.23}, "notes": ["The film doesn't go back once this form is undone, but in r²SCAN stays 0.07 eV over where it began, which could hide a gain of its own."]}, {"hydrogen_is": "a hydroxyl", "hydrogen": [{"nearest_O_Å": 0.98, "next_O_Å": 1.85, "between_those_O_Å": 2.81, "nearest_O's_metals": "Zn at 2.01 Å (4 O), In at 2.31 Å (6 O), In at 2.33 Å (5 O)", "Bader_charge_e": 0.61}], "trapped_electrons": {"of_the_highest_filled_level": "In with 4 O has 26% (and gains 0.83 e), Zn with 4 O has 8% (and gains 0.10 e), In with 4 O has 5% (and gains 0.15 e)", "closest_of_those_metals": "In–Zn at 3.12 Å, against 3.53 in the perfect film"}, "H's_wavenumbers_cm⁻¹": [3414, 906, 807], "film's_change": {"furthest_move": "O by 2.72 Å", "move_over_0.5_Å": "1 O", "bonds_broken": "2 In–O", "bonds_made": "2 In–O"}, "atoms_within_3.5_Å_xyz": "H 0.00 0.00 0.00; O 0.97 0.08 -0.07; O -1.82 -0.01 -0.33; Zn 2.01 -1.61 0.22; Zn -1.55 1.64 -1.51; In 1.83 0.82 -2.09; In 2.35 1.43 1.24; Ga -2.82 0.23 1.20; O 0.15 2.29 -2.08; O 0.42 -0.65 3.10; O 2.27 -1.29 -1.95; O 0.83 2.03 2.48; In -2.39 -1.30 -2.01; O 2.44 2.32 -0.65; In -0.51 -3.43 0.30; O 2.99 -0.46 1.73", "formation_energy_eV": {"r²SCAN": 0.55, "HSE06": 0.39, "DD-PBE0": 0.05, "HISS": 0.28, "HSE06, relaxed": 0.35}, "notes": ["Here, in r²SCAN, the highest filled level lies over the conduction edge or within 0.3 eV of it, so in a larger cell the band may take its electrons.", "The film doesn't go back once this form is undone, but in r²SCAN stays 1.50 eV over where it began, which could hide a gain of its own."]}, {"hydrogen_is": "a hydroxyl", "hydrogen": [{"nearest_O_Å": 0.98, "next_O_Å": 1.92, "between_those_O_Å": 2.87, "nearest_O's_metals": "Zn at 1.96 Å (4 O), In at 2.36 Å (6 O), In at 2.37 Å (4 O)", "Bader_charge_e": 0.6}], "trapped_electrons": {"of_the_highest_filled_level": "In with 4 O has 25% (and gains 0.70 e), In with 5 O has 11% (and gains 0.31 e)", "closest_of_those_metals": "In–In at 3.25 Å, against 3.85 in the perfect film"}, "H's_wavenumbers_cm⁻¹": [3451, 911, 743], "film's_change": {"furthest_move": "O by 2.50 Å", "move_over_0.5_Å": "2 O", "bonds_broken": "2 In–O", "bonds_made": "3 In–O and 1 Zn–O"}, "atoms_within_3.5_Å_xyz": "H 0.00 0.00 0.00; O 0.98 0.02 -0.08; O -1.88 0.07 -0.39; Zn 1.86 -1.73 -0.19; Zn -1.58 1.75 -1.52; In 1.78 0.96 -2.09; Ga -2.80 0.27 1.19; In 2.51 1.19 1.29; O 0.56 -0.58 3.09; O 0.12 2.44 -2.05; O 2.09 -1.18 -2.18; O 0.92 2.05 2.40; O -1.88 0.13 2.79; O 0.68 -3.23 -0.66; O 2.38 2.39 -0.55; In -2.46 -1.14 -2.10", "formation_energy_eV": {"r²SCAN": 0.58, "HSE06": 0.4, "DD-PBE0": 0.05, "HISS": 0.26, "HSE06, relaxed": 0.37}, "notes": ["The film doesn't go back once this form is undone, but in r²SCAN stays 0.81 eV over where it began, which could hide a gain of its own."]}], "that_level_with_the_lower_of_H⁻_and_a_hydroxyl_beside_two_trapped_electrons_eV": {"r²SCAN": 0.92, "HSE06": 0.7, "DD-PBE0": 0.33, "HISS": 0.37, "HSE06, relaxed": 0.64}, "methods_agree_on_that_one's_sign": true, "notes": ["The defect was undone at 60 minima of charge +1, and the film gained under 0.05 eV at each."], "run_times": ["rough r²SCAN relaxations of a search, in our DFT code, 179 runs (168 to 169 atoms): 136 to 2,555 s each on 4 vCPUs (AMD EPYC, Intel Xeon).", "r²SCAN single points at the search's sites, with the search for lower states, in our DFT code, 4 runs (169 atoms): 87 to 95 s each on one H200.", "r²SCAN single points at the search's sites, with the search for lower states, in our DFT code (169 atoms): 10 s on one H100.", "r²SCAN relaxation and single point, in our DFT code, 6 runs (169 atoms): 13 to 21 s each on one H200.", "single points in HSE06, DD-PBE0, HISS, with the search for lower states, in our DFT code, 15 runs (168 to 169 atoms): 39 to 65 s each on one H200.", "HSE06 relaxation and single point, in our DFT code, 6 runs (169 atoms): 20 to 37 s each on one H200.", "r²SCAN relaxation and single point, in our DFT code, 7 runs (168 to 169 atoms): 164 to 617 s each on 8 vCPUs (AMD EPYC, Intel Xeon).", "HSE06 relaxation and single point, in our DFT code, 4 runs (168 to 169 atoms): 25 to 33 s each on one H100.", "rough r²SCAN relaxations of a search, in our DFT code (168 atoms): 51 s on 8 vCPUs (AMD EPYC).", "single points in r²SCAN, HSE06, DD-PBE0, HISS, with the search for lower states, in our DFT code (168 atoms): 136 s on one H200.", "single points in HSE06, with the search for lower states, in our DFT code (168 atoms): 36 s on one H200.", "the whole cell's rough r²SCAN force constants, by finite differences, in our DFT code, 12 runs (169 atoms): 126 to 173 s each on one H200.", "r²SCAN saddle search and single point, in our DFT code, 8 runs (169 atoms): 14 to 20 s each on one H200.", "HSE06 saddle search and single point, in our DFT code, 8 runs (169 atoms): 35 to 44 s each on one H200.", "the molecule H₂ in each method, in our DFT code (2 atoms): 179 s on 8 vCPUs (AMD EPYC).", "r²SCAN saddle search and single point, in our DFT code, 4 runs (169 atoms): 248 to 288 s each on 8 vCPUs (AMD EPYC).", "single points in HSE06, DD-PBE0, HISS, with the search for lower states, in our DFT code, 7 runs (169 atoms): 40 to 53 s each on one H100.", "HSE06 saddle search and single point, in our DFT code, 4 runs (169 atoms): 32 to 39 s each on one H100.", "the whole cell's rough r²SCAN force constants, by finite differences, in our DFT code, 4 runs (169 atoms): 152 to 177 s each on one H100.", "r²SCAN force constants by finite differences, in our DFT code, 6 runs (169 atoms): 13 to 18 s each on one H200.", "r²SCAN force constants by finite differences, in our DFT code, 3 runs (169 atoms): 350 to 1,014 s each on 8 vCPUs (AMD EPYC, Intel Xeon)."]}